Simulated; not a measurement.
{"formula": "Ca3Ga9Al2", "space_group": "Immm", "property": "orbital make-up of the electronic states", "method": {"name": "r²SCAN, with Löwdin's projections of the states", "program": "our DFT code", "known_error": "In our tests on 61 crystals, our DFT code and VASP agreed within 0.05 eV on a centre and 1 point on a share nine times in ten, but another choice of orbitals often changes a share by 10 to 60% of itself, and typically moves a centre by 0.1 eV, or by 0.3 for an early metal's d and 0.7 for a metal's p."}, "notes": ["Our DFT code projects the states on free atoms' orbitals, made orthogonal by Löwdin's method, and our own script averages over energy, so counts and shares are approximate.", "A shell's centre is the mean energy of the middle 80% of its filled states, over all its element's atoms, and its marks are the means around their 10% and 90% points. Its count includes its share of the bonds, so a formally empty shell has one too.", "Energies are from the Fermi level, and states are counted down to −17 eV. A shell may have gaps between its marks, so its centre is a mean and needn't be a level. Weight in a distant band can pull a mark far out, and the centre too.", "Densities of states are of both spins, and are converged to about 5%, except beside narrow peaks and in dips. Those at the Fermi level are averaged over about 0.1 eV, so beside a steep edge they take in its tail.", "The rest of the states lies in shells that aren't named, such as most elements' outer s, or in no orbital, as between the atoms. Most metals' empty p shells aren't projected on, so their neighbours' counts and shares take in part of that weight.", "The empty d shell of Ca is projected on for the shares, and not for the counts.", "The d shell of Ca is wide enough to take in part of the neighbours' states, so its weight at the Fermi level can be too high."], "values": {"filled_shells": {"Ga 4s": {"electrons_per_atom": 1.1, "centre_eV": -6.49, "lower_mark_eV": -9.9, "upper_mark_eV": -1.8}, "Ga 4p": {"electrons_per_atom": 2.3, "centre_eV": -3.48, "lower_mark_eV": -8.1, "upper_mark_eV": -0.8}, "Al 3p": {"electrons_per_atom": 2.1, "centre_eV": -3.98, "lower_mark_eV": -8.7, "upper_mark_eV": -0.7}}, "states_at_the_fermi_level_per_eV_per_atom": 0.32, "mean_states_per_eV_per_atom_in_ranges_from_the_fermi_level": {"−1.5 to 0 eV": 0.33, "−0.3 to 0 eV": 0.34, "0 to 0.3 eV": 0.31, "0 to 1.5 eV": 0.35}, "shares_at_the_fermi_level_percent": {"Ga 4p": 49, "Ca 3d": 20, "Ga 4s": 14, "Al 3p": 10, "the rest": 7}, "states_at_the_fermi_level_per_eV_per_atom_of_its_element": {"Ca 3d": 0.3, "Ga 4s": 0.07, "Ga 4p": 0.25, "Al 3p": 0.22}}, "structure": {"cell": {"a": 4.215, "b": 10.045, "c": 12.875}, "sites": [["Ca", "2a", 0, 0, 0], ["Ca", "4i", 0, 0, 0.3139], ["Ga", "2d", 0.5, 0, 0.5], ["Ga", "8l", 0, 0.276, 0.1443], ["Ga", "8l", 0, 0.3736, 0.3377], ["Al", "4h", 0, 0.2134, 0.5]], "relaxed_in": "r²SCAN", "starting_structure": "a calculated one from the Alexandria database"}, "ground_state": {"method": "r²SCAN", "program": "our DFT code", "energy_above_hull_meV_per_atom": 53, "magnetic_order": "none"}, "notes_on_the_results": {"notes": ["Within 1.5 eV of the Fermi level the density of states, per eV and atom and averaged over about 0.1 eV, is highest (0.45) at +1.45 eV. Within 1.5 eV of the Fermi level it is lowest (0.26) at +0.45 eV."]}, "run_times": {"this_property": ["Our DFT code, r²SCAN single point with density of states, 2 runs (14 atoms, 9×9×9 k-mesh, 17×17×17 k-mesh for the density of states): 78 s to 1.8 min each on 16 vCPUs (AMD EPYC).", "Of these, the runs added for the analysis of the shells (methods run: r²SCAN) used 21 vCPU-minutes.", "Of these, the runs added for the analysis of the Fermi level (methods run: r²SCAN) used 29 vCPU-minutes.", "A calculation may also rest on runs that weren't added for it."]}}